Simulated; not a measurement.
{"formula": "Eu2NiMnO6", "space_group": "P2_1/c", "property": "relaxed structure and formation energy", "method": {"name": "r²SCAN+U (U = 2.4 eV on Ni and 1.7 eV on Mn)", "program": "dft", "known_error": "On oxides and halides with a U in our tests, it missed measured formation enthalpies by 0.03 eV per atom and volumes by 1% on average. Its competing phases and elements may have used any of our builds. Put on one zero, their energies agreed within 0.13 meV per atom in nine of ten, but about one magnetic run in fifty ended in another state."}, "notes": ["A learned potential took the relaxation's first steps, and DFT finished it. No distortion of lower symmetry was looked for, except any that an order of spins or orbitals brings, so the crystal may be unstable against one.", "The hull is built from a list of measured and predicted phases of these elements, in the same method. Most of those were relaxed by a learned potential and then loosely by DFT, which in a few left the potential's cell as it was.", "The energies of the metals with a U, and of O₂, F₂ and Cl₂, each have a shift that is fitted to measured formation enthalpies.", "A label such as O1 counts that element's sites, in the structure's order.", "Our list of phases has no other structure of this formula, so none was compared.", "r²SCAN puts Eu's filled 4f levels too high, which narrows the gap of a compound of divalent Eu or closes it, and its volume can be 5% too small. It also binds trivalent Eu too weakly, by about 0.6 eV for each Eu atom beyond its usual error, in our test against measurement.", "Beside the open 4f shell of trivalent Ce, Eu or Yb, the gap in r²SCAN+U usually opens at the 4f levels, and was 4 to 8 times too narrow in our tests on five oxides.", "r²SCAN+U can choose the wrong magnetic order, or give one to a crystal that really has none."], "caution": "Some of these results are doubtful; see the notes after them.", "values": {"formation_energy_eV_per_atom": -2.509, "energy_above_hull_meV_per_atom": 0, "band_gap_eV": 0.17, "gap_is_direct": false, "least_direct_gap_eV": 0.29, "density_g_per_cm3": 7.66, "volume_Å3_per_atom": 11.13, "magnetic_order": "ferromagnetic", "kind_of_order_is_decided_in_this_method": true, "net_moment_μB_per_formula_unit": 17.0, "dimensions_of_bonding": 3, "is_polar": false, "nearest_neighbours_Å": {"Mn–O": 1.9, "Ni–O": 2.02, "Eu–O": 2.31}, "neighbours": {"Eu": "8 O at 2.31 to 2.67 Å [2 more O at 3.10 Å]", "Ni": "6 O (2 at 2.02 and 4 at 2.04 Å) [NiO₆ octahedron]", "Mn": "6 O (2 at 1.90 and 4 at 1.91 Å) [MnO₆ octahedron]", "O1": "1 Mn at 1.91 Å, 1 Ni at 2.04 Å (Mn–O–Ni 151°) and 3 Eu (1 at 2.32, 1 at 2.60 and 1 at 2.66 Å)", "O2": "1 Mn at 1.91 Å, 1 Ni at 2.04 Å (Mn–O–Ni 150°) and 3 Eu (1 at 2.33, 1 at 2.60 and 1 at 2.67 Å)", "O3": "1 Mn at 1.90 Å, 1 Ni at 2.02 Å (Mn–O–Ni 154°) and 2 Eu at 2.31 and 2.42 Å"}, "shortest_distances_of_other_pairs_Å": {"Eu–Ni": 3.12, "Eu–Mn": 3.13, "Eu–Eu": 3.78, "Ni–Mn": 3.82}, "lowest_mixture_of_other_formulas": [{"formula": "Eu4Ni3MnO12", "space_group": "P-1", "share_of_atoms": 0.5, "formation_energy_eV_per_atom": -2.329, "structure_is_by_analogy": true}, {"formula": "Eu4NiMn3O12", "space_group": "P-1", "share_of_atoms": 0.5, "formation_energy_eV_per_atom": -2.624, "structure_is_by_analogy": true}], "energy_above_that_mixture_meV_per_atom": -32}, "structure": {"cell": {"a": 5.362, "b": 5.44, "c": 9.317, "beta": 125}, "sites": [["Eu", "4e", 0.2443, 0.0447, 0.7495], ["Ni", "2a", 0, 0, 0], ["Mn", "2d", 0.5, 0, 0.5], ["O", "4e", 0.1672, 0.1892, 0.4609], ["O", "4e", 0.273, 0.7064, 0.4606], ["O", "4e", 0.337, 0.0193, 0.2578]], "relaxed_in": "r²SCAN+U (U = 2.4 eV on Ni and 1.7 eV on Mn)", "before_relaxation": {"source": "a guess, made by putting other elements into another crystal's structure, and relaxing or resizing it with learned potentials", "space_group": "P2_1/c", "cell": {"a": 5.306, "b": 5.501, "c": 9.216, "beta": 125.02}, "sites": [["Eu", "4e", 0.2422, 0.0476, 0.7497], ["Ni", "2a", 0, 0, 0], ["Mn", "2d", 0.5, 0, 0.5], ["O", "4e", 0.1678, 0.1934, 0.4614], ["O", "4e", 0.2674, 0.7099, 0.4595], ["O", "4e", 0.3347, 0.0205, 0.2561]]}}, "notes_on_the_results": {"notes": ["Through its 8 O, Eu shares faces with 1 Ni and 1 Mn, edges with 4 Eu, 2 Ni and 2 Mn, and corners with 6 Eu, 1 Ni and 1 Mn. Through its 6 O, Ni shares faces with 2 Eu, edges with 4 Eu, and corners with 2 Eu and 6 Mn. Through its 6 O, Mn shares faces with 2 Eu, edges with 4 Eu, and corners with 2 Eu and 6 Ni.", "The formation energy is relative to distorted bcc Eu (antiferromagnetic in r²SCAN), Ni's fitted energy, Mn's fitted energy and O₂'s fitted energy.", "The relaxed crystal is itself among the listed phases, one built by analogy with a form of Sm₂NiMnO₆.", "Its Eu has a moment of about 6 μB, which marks it as trivalent, or nearly so. The real trivalent ion has no moment in its ground state, since its orbital moment, which is left out here, cancels its spin. r²SCAN+U also puts its one empty majority-spin 4f level at or just above the Fermi level, which closes any real gap or makes it far too narrow.", "Occupations of the d shells' natural orbitals, out of 1 for each spin, with U = 1.7 eV on Mn and 2.4 eV on Ni: Ni, majority 1.00 × 2, 0.99, 0.97 × 2 and minority 0.99 × 3, 0.16 × 2; Mn, majority 0.99 × 3, 0.53, 0.52 and minority 0.30, 0.29, 0.13, 0.12 × 2.", "The electrons with a U may settle in several states, and this is the lowest that a search found in this cell.", "The band gap is indirect, from the zone-boundary point k = (0.5, 0, 0) to the zone-boundary point k = (0.5, 0.5, −0.5). Both edges of the gap belong to the majority spin. The least direct gap within one spin lies at the zone-boundary point k = (0.5, 0, 0). Here k is in the reciprocal axes of the conventional cell."]}, "run_times": {"relaxation_and_ground_state": ["The learned potential PET-OMat, first guess at the structure, which DFT may not use (20 atoms): 9 s on 4 vCPUs (Intel Xeon).", "r²SCAN+U single point, 17 runs (20 atoms, spin-polarised): from 16 s (24 k-points, light settings) to 63 s (60 k-points, light settings) on 4 vCPUs (Intel Xeon), summing to 9.6 min.", "r²SCAN+U single point, 13 runs (spin-polarised): from 14 s (20 atoms, 60 k-points, light settings) to 75 s (80 atoms, 16 k-points, light settings) on 16 vCPUs (Intel Xeon), summing to 6.4 min.", "r²SCAN+U search for the lowest filling of the orbitals, 2 runs (20 atoms, 12 k-points, spin-polarised, light settings): 37 s to 3.2 min each on 4 vCPUs (Intel Xeon).", "r²SCAN+U relaxation, 3 runs (20 atoms, spin-polarised): from 44 s (90 k-points, 6 steps) to 70 s (200 k-points, 5 steps) on 16 vCPUs (Intel Xeon), summing to 2.6 min.", "r²SCAN+U single point with band energies, 3 runs (20 atoms, 200 k-points, spin-polarised): from 31 s (bands at 10 k-points) to 53 s (bands at 183 k-points) on 16 vCPUs (Intel Xeon), summing to 2.0 min.", "Together these used 3.9 vCPU-hours."]}}